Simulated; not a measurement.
{"formula": "C15H13Cl2N5Zn", "space_group": "C2/c", "property": "spin–orbit splittings at the band edges", "method": {"name": "r²SCAN with spin–orbit coupling", "program": "dft", "known_error": "In our tests on 11 semiconductors with no atom heavier than tellurium, r²SCAN's split-off energies were typically 5% under the measured ones (in Carrier and Wei, arXiv:cond-mat/0403409), while its gaps are usually too narrow, and its spin splittings have had only one test against measurement (Sakano et al., arXiv:1205.3005)."}, "notes": ["The bands, and so the gap, were made self-consistent with spin–orbit coupling, with no atom moved.", "The crystal has an inversion, which with time reversal keeps every level twofold, so no band's spins are split.", "Coordinates of k are in the reciprocal axes of the conventional cell.", "The remaining notes are on the crystal's structure and ground state.", "In a crystal of molecules, the gap in r²SCAN+rVV10 was typically 35 to 45% narrower than by G₀W₀ in our tests."], "values": {"r²SCAN_gap_without_the_coupling_eV": 2.85, "r²SCAN_gap_with_the_coupling_eV": 2.85, "valence_top_at": "near k = (0.25, 0, −0.13)", "conduction_bottom_at": "near k = (0.33, 0.5, −0.33)", "valence_spin_splitting_meV": 0, "valence_spin_splitting_coefficient_α_eV_Å": 0, "conduction_spin_splitting_meV": 0, "conduction_spin_splitting_coefficient_α_eV_Å": 0}, "structure": {"cell": {"a": 7.159, "b": 17.162, "c": 12.559, "beta": 101.22}, "sites": [["Zn", "4e", 0, 0.0883, 0.25], ["C", "4e", 0, 0.8037, 0.25], ["C", "8f", 0.0628, 0.3875, 0.407], ["C", "8f", 0.0733, 0.0743, 0.8407], ["C", "8f", 0.0747, 0.1557, 0.8435], ["C", "8f", 0.0802, 0.3284, 0.4845], ["C", "8f", 0.1545, 0.4575, 0.4324], ["C", "8f", 0.1901, 0.343, 0.5852], ["C", "8f", 0.2372, 0.0325, 0.4623], ["N", "4e", 0, 0.9668, 0.25], ["N", "8f", 0.1493, 0.0382, 0.9375], ["N", "8f", 0.22, 0.0889, 0.3878], ["H", "4e", 0, 0.7407, 0.25], ["H", "8f", 0.0107, 0.2726, 0.4662], ["H", "8f", 0.026, 0.3785, 0.1724], ["H", "8f", 0.1376, 0.1853, 0.9179], ["H", "8f", 0.1728, 0.0763, 1.0015], ["H", "8f", 0.1426, 0.5055, 0.3752], ["H", "8f", 0.2116, 0.2995, 0.6488], ["Cl", "8f", 0.1928, 0.1521, 0.1455]], "relaxed_in": "r²SCAN+rVV10", "starting_structure": "a measured one from the Crystallography Open Database"}, "ground_state": {"method": "r²SCAN+rVV10", "program": "dft", "energy_above_hull_meV_per_atom": 185, "magnetic_order": "none"}, "notes_on_the_results": {"notes": ["Without the coupling, neither edge is a threefold level that lies clear of the other bands, so no split-off energy is given.", "The remaining notes are on the crystal's structure and ground state.", "Its volume ends 6% smaller than in the measured structure from which it began. The calculation leaves out thermal and zero-point expansion."]}, "run_times": {"this_property": ["r²SCAN single point, 2 runs (72 atoms): 15 s (16 k-points) and 44 s (75 k-points) on 16 vCPUs (Intel Xeon).", "r²SCAN single point with band energies, 2 runs (72 atoms, 16 k-points): 45 s (bands at 47 k-points) and 67 s (bands at 30 k-points) on 16 vCPUs (Intel Xeon).", "r²SCAN+SOC single point with band energies (72 atoms, 16 k-points, with a search for the band edges over many further k-points): 63 s on 16 vCPUs (Intel Xeon).", "Together these used 62 vCPU-minutes."]}}